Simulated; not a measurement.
{"formula": "V4AuC2Sb", "space_group": "P-6m2", "property": "relaxed structure and formation energy", "method": {"name": "r²SCAN", "program": "dft", "known_error": "On magnetic metals in our tests, it missed measured formation enthalpies by 0.08 eV per atom and volumes by 2% on average. Its competing phases and elements may have used any of our builds. Put on one zero, their energies agreed within 0.13 meV per atom in nine of ten, but about one magnetic run in fifty ended in another state."}, "notes": ["A learned potential took the relaxation's first steps, and DFT finished it. No distortion of lower symmetry was looked for, except any that an order of spins or orbitals brings, so the crystal may be unstable against one.", "The values with spin–orbit coupling rest on a further run, with no atom moved and the spins started along c. All the others leave it out.", "The hull is built from a list of measured and predicted phases of these elements, in the same method. Most of those were relaxed by a learned potential and then loosely by DFT, which in a few left the potential's cell as it was.", "In our tests the cohesive energies of 22 transition metals missed by 0.4 eV per atom on average, and a compound carries its elements' errors in proportion.", "The states at the Fermi level are averaged over about 0.1 eV.", "A label such as V1 counts that element's sites, in the structure's order.", "Our list of phases has no other structure of this formula, so none was compared."], "caution": "Some of these results are doubtful; see the notes after them.", "values": {"formation_energy_eV_per_atom": -0.357, "energy_above_hull_meV_per_atom": 111, "cohesive_energy_eV_per_atom": 5.34, "band_gap_eV": 0.0, "states_at_fermi_level_per_eV_per_atom": 0.56, "unenhanced_sommerfeld_coefficient_mJ_per_K2_per_mol_of_atoms": 1.32, "density_g_per_cm3": 8.73, "volume_Å3_per_atom": 13.0, "magnetic_order": "ferromagnetic", "kind_of_order_is_decided_in_this_method": false, "net_moment_μB_per_formula_unit": 0.53, "formation_energy_with_spin_orbit_eV_per_atom": -0.363, "band_gap_with_spin_orbit_eV": 0.0, "dimensions_of_bonding": 3, "is_polar": false, "nearest_neighbours_Å": {"V–C": 2.03, "V–Sb": 2.8, "V–Au": 2.81}, "neighbours": {"V1": "3 C at 2.04 Å, 9 V (3 at 2.67 and 6 at 3.08 Å) and 3 Sb at 2.80 Å", "V2": "3 C at 2.03 Å, 9 V (3 at 2.67 and 6 at 3.08 Å) and 3 Au at 2.81 Å", "Au": "6 V at 2.81 Å and 6 Au at 3.08 Å [anticuboctahedron]", "C": "6 V (3 at 2.03 and 3 at 2.04 Å) [CV₆ octahedron, angles 82 to 98°]", "Sb": "6 V at 2.80 Å and 6 Sb at 3.08 Å [anticuboctahedron]"}, "lowest_mixture_of_other_formulas": [{"formula": "V6C5", "space_group": "P3_112", "share_of_atoms": 0.516, "formation_energy_eV_per_atom": -0.662, "structure_is_from": "the Materials Project"}, {"formula": "VSb", "space_group": "Cmcm", "share_of_atoms": 0.25, "formation_energy_eV_per_atom": -0.275, "structure_is_from": "the Materials Project"}, {"formula": "VAu2", "space_group": "Immm", "share_of_atoms": 0.188, "formation_energy_eV_per_atom": -0.168, "structure_is_from": "the Materials Project"}, {"formula": "V2C", "space_group": "Pnma", "share_of_atoms": 0.047, "formation_energy_eV_per_atom": -0.572, "structure_is_by_analogy": true}], "energy_above_that_mixture_meV_per_atom": 111}, "structure": {"cell": {"a": 3.077, "c": 12.682}, "sites": [["V", "2g", 0, 0, 0.3289], ["V", "2h", "1/3", "2/3", 0.1714], ["Au", "1a", 0, 0, 0], ["C", "2i", "2/3", "1/3", 0.2491], ["Sb", "1d", "1/3", "2/3", 0.5]], "relaxed_in": "r²SCAN", "before_relaxation": {"source": "a calculated one from the Open Quantum Materials Database", "space_group": "P-6m2", "cell": {"a": 3.077, "c": 12.813}, "sites": [["V", "2g", 0, 0, 0.3291], ["V", "2h", "1/3", "2/3", 0.1717], ["Au", "1a", 0, 0, 0], ["C", "2i", "2/3", "1/3", 0.2496], ["Sb", "1d", "1/3", "2/3", 0.5]]}}, "notes_on_the_results": {"notes": ["Another state ties with parallel spins, which are shown by convention.", "Through its 3 C, each V shares edges with 3 V, and corners with 9 V (V–C–V 98 to 179°). That count leaves out Au and Sb.", "The formation energy is relative to bcc V, fcc Au, graphite and rhombohedral Sb.", "The V₂C in the mixture lies 9 meV per atom below a measured form, which is in space group Pbcn (COD 1533881).", "The magnetic order is undecided, since the lowest states are too close to rank with confidence. DFT often gives a metal weak moments that the real one lacks, so this one's may not be real.", "Its states at the Fermi level have no value with spin–orbit coupling, since the ground state and the further runs with it and without it don't all have the same net moment, which may or may not be the coupling's doing."]}, "run_times": {"relaxation_and_ground_state": ["The learned potential PET-OMat, first guess at the structure, which DFT may not use (8 atoms): 13 s on 4 vCPUs (AMD EPYC).", "r²SCAN single point, 11 runs (8 atoms): from 12 s (128 k-points, spin-polarised) to 46 s (1,024 k-points, spin-polarised) on 4 vCPUs (Intel Xeon), summing to 4.3 min.", "r²SCAN single point, 7 runs (16 atoms, spin-polarised): from 10 s (338 k-points, light settings) to 61 s (294 k-points, light settings) on 16 vCPUs, summing to 3.8 min.", "r²SCAN relaxation, 2 runs (8 atoms): 10 s (432 k-points, spin-polarised, 5 steps) and 12 s (1,024 k-points, 4 steps) on 16 vCPUs (AMD EPYC).", "r²SCAN relaxation (8 atoms, 432 k-points, 5 steps): 28 s on 4 vCPUs (Intel Xeon).", "r²SCAN single point, 2 runs (8 atoms, 507 k-points, spin-polarised, light settings): 2.5 to 2.7 min each on 4 vCPUs (Intel Xeon).", "r²SCAN single point, 6 runs (16 atoms, spin-polarised, light settings): from 60 s (338 k-points) to 2.1 min (392 k-points) on 16 vCPUs (Intel Xeon), summing to 9.7 min.", "r²SCAN single point with band energies (8 atoms, 1,024 k-points, bands at 204 k-points, spin-polarised): 21 s on 16 vCPUs (Intel Xeon).", "r²SCAN single point with density of states (8 atoms, 300 k-points, 2,400-point k-mesh for the density of states, spin-polarised): 13 s on 16 vCPUs (Intel Xeon).", "r²SCAN+SOC single point with density of states (8 atoms, 300 k-points, 2,400-point k-mesh for the density of states): 21 s on 16 vCPUs (AMD EPYC).", "Together these used 4.6 vCPU-hours."]}}